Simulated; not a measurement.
{"formula": "C10H32CoN6O16S2", "space_group": "P-1", "property": "effective masses", "method": {"name": "r²SCAN+U+rVV10 without spin–orbit coupling or phonons, as the bare bands' conductivity masses, averaged over each edge's carriers at 300 K", "program": "The DFT code and BoltzTraP2 26.3.1"}, "notes": ["A carrier's mass is the harmonic mean over directions.", "The distance to the next band is the least at one k-point, among the states within 0.1 eV of the edge.", "A density-of-states mass is that of one band with both spins which would hold as many carriers.", "The moments are held in their order, which a real crystal may have lost at 300 K. Another order, even of nearly the same energy, can halve or double a heavy mass.", "Values are capped at 50 mₑ. A heavier mass is only rough, and the interpolation's noise can make it far too light.", "These masses can depend strongly on the U, and with the same U two codes differed by a quarter in one of our tests. Real carriers in such a crystal may hop as small polarons, which are left out.", "Coordinates of k are in the reciprocal axes of the conventional cell.", "The remaining notes are on the crystal's structure and ground state.", "In our tests on oxides, the gap in r²SCAN with a U missed measured ones by 0.5 eV on average, and was about as often too wide as too narrow.", "r²SCAN+U+rVV10 can choose the wrong magnetic order, or give one to a crystal that really has none."], "caution": "Some of these results are doubtful; see the notes after them.", "values": {"electron_mass_mₑ": 8.2, "electron_masses_by_direction_mₑ": {"at 20° from the normal to the ac plane": 3.1, "at 19° from a": 21, "normal to the ab plane": "over 50"}, "electron_density_of_states_mass_mₑ": 10, "effective_density_of_conduction_states_at_300_K_per_cm3": 8e+20, "conduction_bottom_at": "zone-boundary point k = (0.5, 0, 0)", "distance_to_the_next_conduction_band_of_its_spin_eV": 0.06, "distance_to_the_conduction_bottom_of_the_other_spin_eV": 0.0, "hole_mass_mₑ": 42, "hole_masses_by_direction_mₑ": {"at 2° from a": 15, "at 7° from the normal to the ac plane": "over 50", "normal to the ab plane": "over 50"}, "hole_density_of_states_mass_mₑ": 8.6, "effective_density_of_valence_states_at_300_K_per_cm3": 6.3e+20, "valence_top_at": "zone-boundary point k = (0.5, 0, 0.5)", "distance_to_the_next_valence_band_of_its_spin_eV": 0.23, "distance_to_the_valence_top_of_the_other_spin_eV": 0.58}, "structure": {"cell": {"a": 6.376, "b": 7.64, "c": 12.722, "alpha": 81.19, "beta": 80.66, "gamma": 73.54}, "sites": [["N", "2i", 0.1336, 0.6968, 0.5309], ["N", "2i", 0.1505, 0.4046, 0.3651], ["N", "2i", 0.2259, 0.2066, 0.5185], ["H", "2i", 0.0409, 0.6995, 0.1365], ["H", "2i", 0.0427, 0.4785, 0.3126], ["H", "2i", 0.1097, 0.7289, 0.8792], ["H", "2i", 0.1462, 0.2247, 0.0968], ["H", "2i", 0.1278, 0.9743, 0.3011], ["H", "2i", 0.2414, 0.6218, 0.5853], ["H", "2i", 0.258, 0.7618, 0.1342], ["H", "2i", 0.2514, 0.8978, 0.7331], ["H", "2i", 0.3083, 0.4163, 0.3544], ["H", "2i", 0.3466, 0.4063, -0.0099], ["H", "2i", 0.3853, 0.7846, 0.4347], ["H", "2i", 0.3962, 0.0694, 0.7061], ["H", "2i", 0.385, 0.0879, 0.8892], ["H", "2i", 0.4326, 0.3846, 0.0997], ["H", "2i", 0.4388, 0.8821, 0.9435], ["H", "2i", 0.453, 0.9013, 0.6176], ["Co", "1a", 0, 0, 0], ["C", "2i", 0.0704, 0.8957, 0.3725], ["C", "2i", 0.083, 0.3049, 0.4514], ["C", "2i", 0.1532, 0.1044, 0.6034], ["C", "2i", 0.2109, 0.7936, 0.4431], ["C", "2i", 0.3215, 0.9849, 0.6698], ["O", "2i", 0.0225, 0.168, 0.1139], ["O", "2i", 0.14, 0.3978, 0.7759], ["O", "2i", 0.1463, 0.7582, 0.0905], ["O", "2i", 0.3204, 0.996, 0.934], ["O", "2i", 0.3522, 0.5438, 0.8593], ["O", "2i", 0.3619, 0.3258, 0.0577], ["O", "2i", 0.4316, 0.5123, 0.6686], ["O", "2i", 0.481, 0.7562, 0.1998], ["S", "2i", 0.3609, 0.424, 0.7756]], "relaxed_in": "r²SCAN+U+rVV10 (U = 2.3 eV on Co)", "starting_structure": "a measured one from the Crystallography Open Database"}, "ground_state": {"method": "r²SCAN+U+rVV10", "program": "dft", "energy_above_hull_meV_per_atom": 99, "magnetic_order": "ferromagnetic", "kind_of_order_is_decided_in_this_method": false}, "notes_on_the_results": {"notes": ["The conduction band comes within 0.02 eV of its bottom at the zone-boundary point k = (0.5, 0, 0.5) too.", "Electrons, whose edge lies at the zone-boundary point k = (0.5, 0, 0): 3.13 mₑ at 20° from the normal to the ac plane, 20.7 at 19° from a and over 5300 normal to the ab plane, with a harmonic mean of 8.16. Their band comes within 0.02 eV of that edge at the zone-boundary point k = (0.5, 0, 0.5), where the gap counts as direct. Their density-of-states mass, that of one band with both spins which would hold as many carriers as all their valleys do, is 10.0 mₑ. At the edge's own wavevector, the next band of its spin lies 0.38 eV higher. Among the states within 0.1 eV of the edge, that vertical distance falls to about 0.06 eV. The other spin's edge lies at about the same level.", "Holes, whose edge lies at the zone-boundary point k = (0.5, 0, 0.5): 14.9 mₑ at 2° from a, 270 at 7° from the normal to the ac plane and over 100000 normal to the ab plane, with a harmonic mean of 42.3. Their density-of-states mass, that of one band with both spins which would hold as many carriers as all their valleys do, is 8.59 mₑ. At the edge's own wavevector, the next band of its spin lies 0.31 eV lower. Among the states within 0.1 eV of the edge, that vertical distance falls to about 0.23 eV. The other spin's edge lies about 0.58 eV lower.", "The remaining notes are on the crystal's structure and ground state.", "The magnetic order is undecided, since the lowest states are too close to rank with confidence."], "on_the_method": {"known_error": "We have no test on magnets or on crystals of molecules or on bands as narrow as its electrons' and holes', whose masses depend strongly on the functional and the U, and whose real carriers often hop as small polarons."}}, "run_times": {"this_property": ["r²SCAN+U+rVV10 single point with band energies, 5 runs (67 atoms, 80 k-points, spin-polarised): from 70 s (bands at 1 k-point) to 5.0 min (bands at 320 k-points) on 16 vCPUs, summing to 14 min.", "BoltzTraP2, band interpolation and Boltzmann transport (67 atoms, 6 bands, 322 irreducible k-points): 3 s on 4 vCPUs (AMD EPYC).", "Together these used 3.9 vCPU-hours."]}}